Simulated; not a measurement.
{"formula": "Ca4GdO(BO3)3", "space_group": "Cm", "property": "relaxed structure and ground state", "method": {"name": "LDA", "program": "dft", "in_general": "The crystal is relaxed with density functional theory in a plane-wave PAW code, using LDA, the local density approximation, with spin. DFT starts from a learned potential's guess (PET-MAD or PET-OMat) where that lies near the starting structure, and from the starting structure too where the guess goes far. A few collinear magnetic orders are tried wherever a moment survives, and the relaxation keeps the starting symmetry unless such an order lowers it. All this is at 0 K, for perfectly ordered crystals, without zero-point energy, spin–orbit coupling, a Hubbard U or long-range dispersion forces.", "caveats": ["Its PAW files were made for PBE, and in tests two programs' LDA formation energies typically differed by 0.01 eV per atom, and by 0.02 in oxides."]}, "structure": {"cell": {"a": 7.95, "b": 15.735, "c": 3.488, "beta": 101.18}, "sites": [["Ca", "4b", 0, 0.1126, 0], ["Ca", "4b", 0.1236, 0.3168, 0.3297], ["Gd", "2a", 0.3588, 0, 0.6711], ["B", "2a", 0.7337, 0, 0.3726], ["B", "4b", 0.3108, 0.1941, 0.7572], ["O", "2a", 0.184, 0, 0.091], ["O", "2a", 0.5578, 0, 0.2721], ["O", "4b", 0.1518, 0.1715, 0.5565], ["O", "4b", 0.3207, 0.4244, 0.4225], ["O", "4b", 0.3294, 0.2692, 0.9579], ["O", "4b", 0.4504, 0.1422, 0.7527]], "relaxed_in": "LDA", "starting_structure": "a measured one from the Crystallography Open Database", "before_relaxation": {"space_group": "Cm", "cell": {"a": 8.078, "b": 15.981, "c": 3.552, "beta": 101.26}, "sites": [["Ca", "4b", 0, 0.1127, 0], ["Ca", "4b", 0.1203, 0.3184, 0.3258], ["Gd", "2a", 0.3585, 0, 0.6737], ["B", "2a", 0.7347, 0, 0.3748], ["B", "4b", 0.3076, 0.1944, 0.7556], ["O", "2a", 0.1844, 0, 0.0949], ["O", "2a", 0.5609, 0, 0.2824], ["O", "4b", 0.151, 0.1724, 0.5591], ["O", "4b", 0.3196, 0.4254, 0.4227], ["O", "4b", 0.3275, 0.2684, 0.951], ["O", "4b", 0.4447, 0.143, 0.7518]]}}, "values": {"volume_Å3_per_atom": 11.89, "density_g_per_cm3": 3.96, "formation_energy_eV_per_atom": -3.305, "band_gap_eV": 3.64, "least_direct_gap_eV": 3.64, "magnetic_order": "antiferromagnetic", "net_spin_moment_μB_per_formula_unit": 0.0, "largest_atomic_spin_moment_μB": 6.74}, "measured": ["Measured at an unlisted temperature: a = 8.078 Å, b = 15.981 Å, c = 3.552 Å and β = 101.26° (Mougel et al., Journal of Materials Chemistry, 1998; COD 7209446). The relaxed volume is 4.8% smaller. In the measured cell, the relaxed fractional coordinates put every atom within 0.05 Å of its measured place."], "notes_on_the_results": {"notes": ["Relaxed Ca₄GdO(BO₃)₃: space group Cm, 18 atoms in the primitive cell, 11.89 Å³ per atom, 3.96 g/cm³", "Neighbours: Ca1 has 6 O at 2.28 to 2.33 Å [CaO₆ octahedron, angles 79 to 101°]. Ca2 has 7 O at 2.29 to 2.79 Å [1 more O at 2.93 Å]. Gd has 6 O at 2.21 to 2.37 Å [GdO₆ octahedron, angles 76 to 104°; 2 more O at 3.15 Å]. B1 and B2 have 3 O at 1.37 to 1.38 Å. O1 has 2 Gd at 2.21 and 2.22 Å and 2 Ca at 2.28 Å. O2 has 1 B at 1.37 Å and 2 Gd at 2.30 and 2.37 Å. O3 and O4 have 1 B at 1.37 Å and 3 Ca at 2.28 to 2.42 Å. O5 has 1 B at 1.37 Å and 4 Ca at 2.29 to 2.79 Å. O6 has 1 B at 1.38 Å, 2 Ca at 2.30 Å and 1 Gd at 2.35 Å. The shortest Ca–B distance is 2.70 Å, Ca–Ca 3.49 Å, Gd–Gd 3.49 Å and Ca–Gd 3.72 Å.", "Formation energy: −3.305 eV per atom, from fcc Ca (space group Fm-3m), hcp Gd (space group P6_3/mmc, antiferromagnetic in LDA, unlike the real metal), α-rhombohedral B (space group R-3m) and O₂ molecules.", "Magnetism: antiferromagnetic, with no net moment. Spins are opposed in all of the Gd–Gd pairs at 3.49 Å. The moments within atomic spheres, whose radii are about 0.4 of each atom's shortest bond and so grow with it, are Gd ±6.74 μB.", "This is the lowest state found from seven collinear starts. On the structure relaxed from parallel spins, rougher runs with fewer k-points give the states these energies in meV per Gd, by the share of Gd–Gd pairs that are opposed: this order (all at 3.49 Å, none at 7.95 Å and all at 8.81 Å), −4.8; all at 3.49 Å, none at 7.95 Å and none at 8.81 Å, −4.8; all at 3.49 Å, all at 7.95 Å and half at 8.81 Å, −4.8; half at 3.49 Å, all at 7.95 Å and half at 8.81 Å, −2.4; parallel, 0. With the full k-points, and relaxed only where that promised a gain, this state lies 4.8 meV per Gd below parallel spins. Relaxing this order promised next to no gain, so its structure is the one to which the parallel start relaxed. The list leaves out further states, from 0.0 up.", "Band gap (LDA): 3.64 eV, direct. That is in the zone of the magnetic cell, which is twice as large as the crystal's primitive cell and folds its bands."]}, "run_times": {"this_calculation": ["LDA single point, 7 runs (spin-polarised): from 13 s (18 atoms, 32 k-points, light settings) to 44 s (18 atoms, 48 k-points, light settings) on 4 vCPUs, summing to 3.3 min.", "LDA single point, 5 runs (spin-polarised): from 8 s (36 atoms, 24 k-points, light settings) to 27 s (72 atoms, 8 k-points, light settings) on 16 vCPUs (AMD EPYC), summing to 88 s.", "LDA relaxation (18 atoms, 48 k-points, spin-polarised, 8 steps): 37 s on 16 vCPUs (AMD EPYC).", "LDA single point with band energies, 2 runs (36 atoms, 96 k-points, spin-polarised): 75 s (bands at 78 k-points) and 98 s (bands at 30 k-points) on 16 vCPUs.", "Together these used 93 vCPU-minutes."]}}